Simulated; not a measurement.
{"material": "amorphous SiO₂/largely crystalline HfO₂ with an oxide layer of 50% Dy and 50% Li", "family": "dipole layers between amorphous silica and largely crystalline hafnia", "design": {"dopant": "Li", "codopant": "Dy", "share": 50}, "added_cations_1e14_per_cm2": {"Dy": 3.63, "Li": 3.63}, "method": "Learned potentials made this structure. NEP89 quenched the two films, and PET-MAD relaxed them, and then, with every mass set to 25 u, melted the middle of the stack at 5000 K, held it at 3200 K for 4.5 ps, cooled it to 1400 K in 9 ps and then to 100 K, and relaxed it. r²SCAN in our DFT code at 500 eV (PAW, Γ point, dipole correction) then relaxed it for up to 12 steps, towards 0.12 eV/Å. Atoms tagged 0 stayed where the potentials put them, and those tagged 2 moved as one body. The undoped stacks' and crystalline oxides' values were calculated beforehand in our DFT code, with the same PAW files. A threshold shift is the vacuum step of a blank, which is the same stack with a layer of HfO₂, less this stack's. The learned potential is poor for open 4f shells, so it melted Y in place of Dy, and only the DFT relaxation tells the two apart. There Dy is trivalent, with its 4f electrons held in the core, so their levels are left out of the gap.", "check_against_measurements": "This method missed its check: for six elements, differences between mean shifts were 0.32 V off, where 0.25 was allowed and predicting no change gives 0.44. That supports a large change's direction, and not its size. The other quantities are unchecked. Measured with Dy alone, in other stacks: about −0.25 V from a 1 nm cap, of which an unknown share reached the interface (Van Elshocht et al., Journal of Vacuum Science and Technology B 27, 209, 2009). No measured shift was compared for Li.", "limits": "There is no silicon channel, gate metal or fixed charge, and the layer was put at the interface by hand. The potentials have no explicit long-range electrostatics. PET-MAD's energies favour large dipoles more than r²SCAN's do, so it probably exaggerates differences between layers. The slab's free faces can set its gap. The melt's height is fixed by an assumed volume for each oxide, which the added thickness mostly repeats.", "note": "This is one small glass. Its step scatters from glass to glass by 0.6 to 1.2 V, depending on the layer, so only the mean of many is a prediction. A state's shares are as our DFT code divides it among the atoms, and another division would give other shares.", "caution": "Some of these results are doubtful; see the notes after them.", "zero_of_the_shifts": "The blank only adds HfO₂ to HfO₂, which should shift nothing, yet its vacuum step lies 0.26 ± 0.05 V from that of the stack with no layer, for an unknown cause. So the zero of these shifts is unsure by about that much, and those from the blank were mostly more negative than the measured ones.", "threshold_shift_of_all_cells_V": {"mean": -0.614, "standard_error": 0.071, "cells": 128, "mean_from_the_stack_with_no_layer": -0.349}, "r2SCAN": {"vacuum_step_hafnia_less_silica_eV": -1.419, "slab_gap_eV": 4.119, "highest_filled_state_shares": {"O": 0.93, "Si": 0.05, "Hf": 0.0, "Li": 0.02, "Dy": 0.0}, "lowest_empty_state_shares": {"O": 0.4, "Si": 0.0, "Hf": 0.6, "Li": 0.0, "Dy": 0.0}, "threshold_shift_V": 0.001, "largest_force_left_eV_per_angstrom": 0.099, "dopants": {"Dy": {"effective_coordination_number": 5.4, "oxygen_bond_angstrom": 2.264, "share_of_its_oxygens_on_Si": 0.32, "share_of_its_oxygens_on_Hf": 0.74}, "Li": {"effective_coordination_number": 2.7, "oxygen_bond_angstrom": 1.904, "share_of_its_oxygens_on_Si": 0.64, "share_of_its_oxygens_on_Hf": 0.55}}, "Si_O_Si_bridges": 41, "oxygens_on_one_Si": 14, "O_O_bonds": 0}, "structure_from_the_learned_potentials": {"cell_angstrom": [10.5, 10.5, 29.0], "elements": "O O O O O O Si O O O O O Si Si O O Si O O Si O O Si Si O O O Si O Si Si O O O O O Si O O O Si O O Si Si Si O Si Si Si Si Si O O Si Si O O O O O Si O O Si O O O O O O O Hf O Hf Hf O Hf Hf Hf O Hf O O O O O O O Hf Hf O Hf Hf O O O O Hf O O O Hf O O O O Hf O O O O O Hf O O O Hf Hf Hf O Hf O O O Hf Hf O O O O O O O O O O Hf Hf O O O Hf O Li O O O Dy O O O O Dy Li Dy Li Li O Dy", "tags": "1101110100001111010000111111010101100110101000101111100111111001100000012111212122221221212121112122112121121112211121111222212211221222212111221111111111111111", "positions_angstrom": [[9.144, 4.55, 10.741], [3.655, 8.704, 13.182], [5.738, 10.232, 6.57], [4.661, 4.801, 16.14], [4.241, 5.786, 11.151], [4.856, 1.661, 10.53], [6.43, 6.566, 7.798], [0.172, 3.964, 12.76], [1.25, 0.537, 7.683], [0.655, 1.933, 5.562], [3.642, 8.702, 7.008], [6.142, 5.999, 9.32], [3.834, 1.469, 14.222], [5.119, 6.835, 10.315], [10.054, 1.332, 9.368], [9.298, 8.623, 11.136], [0.728, 7.141, 8.199], [2.248, 1.822, 9.735], [9.621, 7.134, 5.652], [8.644, 1.46, 8.537], [10.139, 5.967, 7.956], [3.02, 0.403, 5.89], [2.995, 4.943, 11.673], [9.477, 2.884, 13.14], [1.934, 5.132, 15.671], [8.758, 2.255, 11.844], [7.274, 6.083, 15.032], [0.09, 4.954, 11.457], [0.461, 9.756, 5.457], [7.078, 7.562, 15.788], [0.999, 1.764, 8.719], [2.622, 5.616, 13.079], [2.16, 6.698, 7.547], [0.897, 7.477, 9.794], [6.484, 3.509, 11.442], [4.944, 6.432, 7.084], [1.363, 0.512, 6.066], [7.799, 2.567, 9.396], [5.672, 8.123, 15.238], [7.773, 0.113, 8.311], [3.59, 0.878, 9.897], [8.379, 9.39, 6.14], [8.329, 3.9, 13.765], [7.14, 9.61, 7.198], [4.124, 10.233, 6.947], [3.674, 7.267, 7.719], [4.425, 0.502, 15.367], [10.28, 2.947, 6.547], [0.225, 8.023, 11.193], [8.492, 5.04, 14.914], [2.729, 9.712, 12.351], [8.001, 3.284, 10.826], [0.149, 6.511, 12.091], [0.056, 8.493, 7.603], [9.87, 8.713, 6.151], [5.08, 2.695, 11.762], [3.673, 3.492, 11.828], [1.274, 8.95, 12.098], [5.069, 1.944, 13.22], [9.846, 5.925, 14.786], [10.482, 1.572, 18.084], [9.252, 5.818, 6.6], [8.962, 2.128, 7.085], [5.917, 7.846, 11.228], [3.228, 4.11, 15.942], [9.746, 4.379, 5.956], [3.961, 7.389, 9.314], [6.796, 8.162, 7.861], [7.65, 5.815, 7.006], [4.055, 0.388, 8.441], [0.745, 3.134, 7.863], [3.225, 10.145, 10.871], [5.15, 6.529, 22.013], [6.935, 4.483, 18.022], [5.134, 0.278, 18.192], [8.772, 5.323, 18.171], [5.149, 2.645, 23.486], [6.905, 8.24, 19.334], [3.4, 3.941, 23.116], [1.649, 0.269, 18.029], [1.65, 2.646, 23.488], [6.901, 9.192, 23.114], [10.4, 0.162, 21.728], [6.9, 2.691, 21.532], [3.562, 9.378, 17.588], [5.152, 7.897, 23.484], [5.15, 10.337, 23.538], [8.537, 9.378, 19.609], [3.398, 2.69, 21.531], [1.626, 5.492, 18.203], [3.4, 9.191, 23.114], [10.428, 6.617, 17.742], [6.898, 3.941, 23.116], [10.47, 2.923, 19.538], [5.114, 9.353, 19.636], [0.016, 4.159, 17.88], [3.4, 0.163, 21.724], [5.162, 1.574, 19.876], [8.648, 6.527, 22.014], [10.403, 7.942, 21.527], [10.252, 9.596, 17.533], [8.564, 1.574, 19.817], [10.4, 9.189, 23.115], [1.651, 1.525, 19.888], [3.401, 5.414, 21.727], [2.718, 0.594, 13.316], [3.403, 1.382, 18.002], [1.649, 6.527, 22.012], [2.739, 3.77, 17.493], [8.835, 1.064, 16.205], [6.878, 7.025, 17.43], [8.65, 7.896, 23.485], [8.649, 10.338, 23.543], [6.834, 2.976, 19.431], [4.913, 4.087, 19.294], [1.703, 4.114, 19.742], [10.401, 2.689, 21.534], [8.554, 0.336, 18.12], [1.177, 6.35, 14.172], [3.317, 2.827, 19.409], [1.322, 0.641, 16.045], [5.151, 1.278, 22.013], [3.401, 7.94, 21.529], [1.65, 5.087, 23.539], [5.149, 5.087, 23.54], [5.242, 5.584, 17.944], [1.65, 1.277, 22.015], [8.651, 2.646, 23.489], [8.471, 6.736, 19.69], [6.751, 1.713, 17.861], [8.646, 5.087, 23.542], [6.898, 5.413, 21.726], [3.374, 6.606, 17.851], [6.903, 7.942, 21.528], [1.649, 7.896, 23.483], [6.902, 0.165, 21.726], [1.651, 10.337, 23.541], [3.417, 8.11, 19.331], [10.399, 3.941, 23.118], [1.777, 9.315, 19.421], [5.251, 6.805, 19.702], [6.832, 9.676, 17.774], [8.652, 1.279, 22.017], [10.398, 5.414, 21.728], [7.577, 8.511, 10.799], [1.582, 4.797, 10.783], [8.719, 4.045, 19.692], [1.727, 6.754, 19.829], [3.647, 8.972, 15.383], [8.456, 8.399, 15.611], [8.682, 4.128, 16.24], [1.277, 8.091, 15.067], [10.105, 1.793, 14.1], [10.363, 8.198, 19.326], [5.353, 7.969, 12.983], [10.095, 10.061, 15.228], [7.451, 2.461, 16.214], [10.05, 7.453, 16.144], [3.155, 2.839, 14.912], [0.097, 2.588, 16.138]]}, "structure_after_r2SCAN": {"cell_angstrom": [10.5, 10.5, 29.0], "elements": "O O O O O O Si O O O O O Si Si O O Si O O Si O O Si Si O O O Si O Si Si O O O O O Si O O O Si O O Si Si Si O Si Si Si Si Si O O Si Si O O O O O Si O O Si O O O O O O O Hf O Hf Hf O Hf Hf Hf O Hf O O O O O O O Hf Hf O Hf Hf O O O O Hf O O O Hf O O O O Hf O O O O O Hf O O O Hf Hf Hf O Hf O O O Hf Hf O O O O O O O O O O Hf Hf O O O Hf O Li O O O Dy O O O O Dy Li Dy Li Li O Dy", "tags": "1101110100001111010000111111010101100110101000101111100111111001100000012111212122221221212121112122112121121112211121111222212211221222212111221111111111111111", "positions_angstrom": [[8.946, 4.353, 10.792], [3.436, 8.427, 13.086], [5.738, 10.232, 6.57], [4.32, 4.228, 16.131], [3.968, 5.413, 10.807], [4.726, 1.36, 10.7], [6.43, 6.566, 7.798], [-0.022, 3.717, 12.8], [1.25, 0.537, 7.683], [0.655, 1.933, 5.562], [3.642, 8.702, 7.008], [6.142, 5.999, 9.32], [3.632, 1.051, 14.201], [4.962, 6.591, 10.318], [10.046, 1.361, 9.369], [9.104, 8.273, 11.138], [0.728, 7.141, 8.199], [2.226, 1.748, 9.759], [9.621, 7.134, 5.652], [8.644, 1.46, 8.537], [10.139, 5.967, 7.956], [3.02, 0.403, 5.89], [2.826, 4.654, 11.622], [9.308, 2.552, 13.099], [1.598, 4.562, 15.637], [8.65, 1.982, 11.745], [6.918, 5.552, 15.002], [-0.088, 4.68, 11.457], [0.461, 9.756, 5.457], [6.672, 7.002, 15.782], [0.999, 1.764, 8.719], [2.456, 5.404, 13.004], [2.16, 6.698, 7.547], [0.846, 7.36, 9.812], [6.33, 3.24, 11.513], [4.944, 6.432, 7.084], [1.363, 0.512, 6.066], [7.683, 2.492, 9.359], [5.273, 7.577, 15.216], [7.773, 0.113, 8.311], [3.485, 0.699, 9.914], [8.379, 9.39, 6.14], [8.087, 3.483, 13.692], [7.14, 9.61, 7.198], [4.124, 10.233, 6.947], [3.674, 7.267, 7.719], [4.131, 0.006, 15.326], [10.28, 2.947, 6.547], [0.071, 7.772, 11.198], [8.184, 4.564, 14.891], [2.538, 9.449, 12.241], [7.83, 3.074, 10.848], [0.006, 6.234, 12.068], [0.056, 8.493, 7.603], [9.87, 8.713, 6.151], [4.944, 2.424, 11.894], [3.562, 3.259, 11.975], [1.049, 8.758, 12.09], [4.928, 1.647, 13.348], [9.519, 5.477, 14.785], [10.12, 0.886, 18.043], [9.252, 5.818, 6.6], [8.962, 2.128, 7.085], [5.692, 7.412, 11.446], [2.883, 3.555, 15.937], [9.746, 4.379, 5.956], [3.961, 7.389, 9.314], [6.796, 8.162, 7.861], [7.65, 5.815, 7.006], [4.055, 0.388, 8.441], [0.745, 3.134, 7.863], [2.997, 9.896, 10.742], [4.76, 5.836, 21.97], [6.569, 3.831, 18.005], [4.757, -0.374, 18.146], [8.411, 4.642, 18.15], [4.759, 1.952, 23.444], [6.526, 7.588, 19.308], [3.009, 3.248, 23.074], [1.291, -0.406, 17.988], [1.26, 1.952, 23.446], [6.511, 8.499, 23.071], [10.01, -0.531, 21.685], [6.51, 1.998, 21.489], [3.183, 8.74, 17.532], [4.762, 7.204, 23.441], [4.759, 9.644, 23.496], [8.165, 8.726, 19.548], [3.008, 1.997, 21.489], [1.247, 4.837, 18.193], [3.01, 8.498, 23.071], [10.053, 5.954, 17.725], [6.507, 3.248, 23.073], [10.096, 2.235, 19.499], [4.724, 8.688, 19.588], [-0.347, 3.482, 17.859], [3.01, -0.53, 21.682], [4.795, 0.897, 19.826], [8.258, 5.834, 21.971], [10.013, 7.248, 21.485], [9.89, 8.918, 17.458], [8.182, 0.888, 19.76], [10.01, 8.496, 23.072], [1.277, 0.837, 19.848], [3.011, 4.72, 21.684], [2.556, 0.326, 13.176], [3.021, 0.734, 17.963], [1.259, 5.834, 21.969], [2.375, 3.143, 17.459], [8.528, 0.462, 16.128], [6.449, 6.414, 17.4], [8.26, 7.203, 23.442], [8.259, 9.645, 23.5], [6.458, 2.303, 19.384], [4.539, 3.41, 19.263], [1.326, 3.435, 19.721], [10.011, 1.996, 21.491], [8.178, -0.325, 18.048], [0.893, 5.808, 14.154], [2.939, 2.167, 19.374], [0.993, -0.024, 15.992], [4.761, 0.585, 21.971], [3.011, 7.247, 21.487], [1.259, 4.394, 23.496], [4.759, 4.394, 23.498], [4.883, 4.941, 17.946], [1.26, 0.584, 21.973], [8.261, 1.953, 23.446], [8.082, 6.074, 19.65], [6.397, 1.064, 17.792], [8.256, 4.394, 23.5], [6.508, 4.72, 21.684], [2.996, 5.938, 17.864], [6.513, 7.249, 21.486], [1.259, 7.202, 23.44], [6.512, -0.528, 21.683], [1.261, 9.643, 23.499], [3.038, 7.449, 19.296], [10.009, 3.248, 23.075], [1.4, 8.638, 19.376], [4.874, 6.14, 19.693], [6.453, 9.026, 17.742], [8.262, 0.585, 21.974], [10.007, 4.72, 21.686], [7.383, 7.955, 10.953], [1.385, 4.447, 10.782], [8.348, 3.359, 19.661], [1.328, 6.085, 19.81], [3.261, 8.511, 15.284], [8.047, 7.85, 15.634], [8.347, 3.599, 16.187], [0.993, 7.553, 15.012], [9.891, 1.434, 14.048], [9.979, 7.532, 19.287], [5.085, 7.568, 13.137], [9.753, 9.411, 15.202], [7.106, 1.818, 16.116], [9.655, 6.868, 16.18], [2.826, 2.313, 14.907], [-0.2, 1.955, 16.112]]}, "notes_on_the_results": {"known_limit": "Where our DFT code holds a lanthanide's 4f shell in the core, it uses pslibrary's PAW files with an added f projector. That projector was set by agreement with VASP, so a repeat in VASP isn't wholly independent. "}, "run_times": ["melt and quench of 2 cells with the learned potential PET-MAD, 64 runs (160 atoms): 2,082 to 7,195 s each on 4 vCPUs (AMD EPYC, Intel Xeon).", "r²SCAN relaxation in our DFT code, 128 runs (160 atoms): 103 to 866 s each on 16 vCPUs (AMD EPYC, Intel Xeon).", "HSE06 single point in our DFT code, 4 runs (160 atoms): 633 to 886 s each on 16 vCPUs (AMD EPYC, Intel Xeon)."]}